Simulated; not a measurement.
{"formula": "TeI4", "space_group": "I4_1/amd", "property": "relaxed structure and ground state", "method": {"name": "vdW-DF2", "program": "VASP 6.6.1", "in_general": "The crystal is relaxed with density functional theory in VASP, a plane-wave PAW code, using vdW-DF2, a nonlocal van der Waals functional, with spin. DFT starts from a learned potential's guess (PET-MAD or PET-OMat) where that lies near the starting structure, and from the starting structure too where the guess goes far. A few collinear magnetic orders are tried wherever a moment survives, and the relaxation keeps the starting symmetry unless such an order lowers it. All this is at 0 K, for perfectly ordered crystals, without zero-point energy, spin–orbit coupling or a Hubbard U. VASP gives the energies, forces and stresses, and our own optimiser moves the atoms and the cell, with the stress corrected for the finite cutoff.", "caveats": ["Spin–orbit coupling, which is left out, may narrow this gap. In our tests on 207 iodides, pooled over methods from PBE and r²SCAN to hybrids and G₀W₀, it took 0.2 eV off the gap in the median, and up to 0.5."]}, "structure": {"origin_choice": 2, "cell": {"a": 17.635, "c": 12.277}, "sites": [["Te", "16h", 0, 0.1089, 0.2267], ["I", "16h", 0, 0.1205, 0.5047], ["I", "16h", 0, 0.1268, -0.0065], ["I", "32i", 0.1241, 0.0014, 0.239]], "relaxed_in": "vdW-DF2", "starting_structure": "a calculated one from the Materials Project", "before_relaxation": {"space_group": "I4_1/amd", "origin_choice": 2, "cell": {"a": 17.337, "c": 12.095}, "sites": [["Te", "16h", 0, 0.1116, 0.23], ["I", "16h", 0, 0.124, 0.5014], ["I", "16h", 0, 0.1259, 0.0015], ["I", "32i", 0.1201, 0.0045, 0.2399]]}}, "values": {"volume_Å3_per_atom": 47.73, "density_g_per_cm3": 4.42, "formation_energy_eV_per_atom": -0.1, "band_gap_eV": 1.24, "least_direct_gap_eV": 1.25, "magnetic_order": "none"}, "notes_on_the_results": {"notes": ["Relaxed TeI₄: space group I4_1/amd, 40 atoms in the primitive cell, 47.73 Å³ per atom, 4.42 g/cm³", "Neighbours: Te has 6 I (3 at 2.88 to 2.90 and 3 at 3.39 to 3.42 Å). I1 has 3 Te (2 at 3.39 and 1 at 3.42 Å). I2 has 1 Te at 2.88 Å. I3 has 1 Te at 2.90 Å.", "The strongest bonds, judged by their lengths, form separate Te₄I₁₆ groups, and the shortest contact between those is I–I at 4.23 Å.", "Formation energy: −0.100 eV per atom, from trigonal Te (space group P3_121) and solid I₂ (space group Cmce).", "Magnetism: no moments survive from a start with parallel spins.", "Band gap (vdW-DF2): 1.24 eV, indirect, from Γ to a point near k = (1, 0, 0.07). The least direct gap is 1.25 eV, at a point near k = (0.96, 0, 0.04). Spin–orbit coupling, which is left out, may narrow this gap. In our tests on 207 iodides, pooled over methods from PBE and r²SCAN to hybrids and G₀W₀, it took 0.2 eV off the gap in the median, and up to 0.5. Here k is in the reciprocal axes of the conventional cell."]}, "run_times": {"this_calculation": ["The learned potential PET-MAD, first guess at the structure, which DFT may not use (40 atoms): 12 s on 4 vCPUs (AMD EPYC).", "VASP, vdW-DF2 single point (40 atoms, 3 k-points, spin-polarised, light settings): 3.8 min on 32 vCPUs (Intel Xeon).", "The learned potential PET-OMat, finite-difference Hessian to precondition DFT's relaxation, 2 runs (40 atoms): 9 to 10 s each on 4 vCPUs (AMD EPYC).", "VASP, vdW-DF2 relaxation, 2 runs (40 atoms): 16 min (3 k-points, 6 steps) and 27 min (3×3×3 k-mesh, 5 steps) on 32 vCPUs (AMD EPYC).", "VASP, vdW-DF2 single point with band energies (40 atoms, 2×2×2 k-mesh, bands at 108 k-points): 63 min on 32 vCPUs (Intel Xeon).", "Together these used 59 vCPU-hours."]}}